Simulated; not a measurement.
{"formula": "ZnAlON", "space_group": "Pmc2_1", "property": "Seebeck coefficient against doping and temperature", "of": {"carriers": "electrons"}, "method": {"name": "Boltzmann equation at a constant relaxation time, on r²SCAN's bands with spin–orbit coupling", "program": "The DFT code and BoltzTraP2 26.3.1"}, "notes": ["BoltzTraP2 interpolated the bands from 284 k-points that symmetry leaves distinct, and misses further points near the edges by about 1 meV.", "Each mass is that of one parabolic band with as many electrons and the same conductivity or Seebeck coefficient.", "The values without an axis are for grains of all orientations side by side.", "While one sign of carrier conducts, the coefficient depends on how the relaxation time changes with energy, and not on its length. The second set of values has scattering in proportion to the density of states, which in doped crystals missed measurements by more, nearly always falling short, and sometimes had the wrong sign.", "The highest power factor is sought among the dopings of 10¹⁷ to 10²¹ per cm³ that give the coefficient the carriers' own sign, and leave the Fermi level within 0.5 eV of the gap.", "Doping only moves the Fermi level in the static crystal's bands, which is crude at 10²¹ per cm³. Phonon drag and polarons are left out, and whether the crystal can be so doped or so heated isn't calculated.", "The remaining notes are on the crystal's structure and ground state.", "The gap of an oxide of Zn, Cd, In or tetravalent Sn in r²SCAN is often half the real one."], "caution": "Some of these results are doubtful; see the notes after them.", "values": {"net_doping_per_cm3": [1e+18, 1e+19, 1e+20, 1e+21], "seebeck_coefficient_microvolt_per_K": {"300 K": [-330, -149, -40, null], "600 K": [-420, -228, -79, null], "900 K": [-474, -280, -112, null]}, "seebeck_coefficient_with_scattering_by_density_of_states_microvolt_per_K": {"300 K": [-281, -110, -22, null], "600 K": [-370, -182, -47, null], "900 K": [-422, -229, -71, null]}, "seebeck_coefficient_by_axis_microvolt_per_K": {"a": {"300 K": [-330, -149, -40, null], "600 K": [-420, -228, -79, null], "900 K": [-474, -279, -112, null]}, "b": {"300 K": [-330, -149, -41, null], "600 K": [-420, -228, -79, null], "900 K": [-474, -280, -112, null]}, "c": {"300 K": [-330, -149, -40, null], "600 K": [-420, -228, -79, null], "900 K": [-474, -280, -112, null]}}, "conductivity_over_relaxation_time_1e18_per_ohm_m_s": {"300 K": [0.099, 0.98, 8.8, null], "600 K": [0.096, 0.94, 8.7, null], "900 K": [0.092, 0.91, 8.5, null]}, "conductivity_over_relaxation_time_by_axis_1e18_per_ohm_m_s": {"a": {"300 K": [0.085, 0.84, 7.5, null], "600 K": [0.082, 0.81, 7.4, null], "900 K": [0.079, 0.78, 7.3, null]}, "b": {"300 K": [0.1, 1.0, 9.0, null], "600 K": [0.098, 0.96, 8.9, null], "900 K": [0.094, 0.93, 8.7, null]}, "c": {"300 K": [0.11, 1.1, 9.8, null], "600 K": [0.11, 1.1, 9.7, null], "900 K": [0.1, 1.0, 9.5, null]}}, "fermi_level_above_the_conduction_band_bottom_eV": {"300 K": [-0.03, 0.05, 0.26, null], "600 K": [-0.12, 0.01, 0.25, null], "900 K": [-0.23, -0.04, 0.24, null]}, "conductivity_mass_in_electron_masses": {"300 K": [0.28, 0.29, 0.32, null], "600 K": [0.3, 0.3, 0.33, null], "900 K": [0.31, 0.31, 0.33, null]}, "seebeck_mass_in_electron_masses": {"300 K": [0.28, 0.28, 0.29, null], "600 K": [0.28, 0.28, 0.29, null], "900 K": [0.29, 0.29, 0.3, null]}, "highest_power_factor_over_relaxation_time_1e10_W_per_m_K2_s": {"300 K": 2.2, "600 K": 6.0, "900 K": 11}, "doping_at_that_power_factor_per_cm3": {"300 K": 1e+19, "600 K": 4e+19, "900 K": 7e+19}, "seebeck_coefficient_at_that_power_factor_microvolt_per_K": {"300 K": -131, "600 K": -134, "900 K": -136}, "gap_of_these_bands_eV": 2.48}, "structure": {"cell": {"a": 3.146, "b": 5.514, "c": 5.084}, "sites": [["Zn", "2a", 0, 0.1504, 0], ["Al", "2b", 0.5, 0.3352, 0.4872], ["O", "2b", 0.5, 0.3609, 0.8456], ["N", "2a", 0, 0.1899, 0.3849]], "relaxed_in": "r²SCAN", "starting_structure": "a calculated one from the Open Quantum Materials Database"}, "ground_state": {"method": "r²SCAN", "program": "dft", "energy_above_hull_meV_per_atom": 0, "magnetic_order": "none"}, "notes_on_the_results": {"notes": ["The bands have a gap of 2.48 eV, against a gap of 2.48 eV without spin–orbit coupling.", "Within 0.3 eV of their bottom, the conduction bands have minima at Γ (one valley).", "A null Seebeck coefficient at one doping is where the Fermi level would lie over 0.5 eV beyond the gap, which wasn't calculated."], "on_the_method": {"known_error": "In our only tests with gaps over 1 eV in r²SCAN, on three oxides and TiCoSb, whose gaps reach 2.2 eV, it fell short of all 14 measured coefficients, typically by a third."}}, "run_times": {"this_property": ["r²SCAN+SOC single point with band energies, 3 runs (8 atoms, 108 k-points): from 10 s (bands at 90 k-points) to 16 s (bands at 134 k-points) on 16 vCPUs (AMD EPYC), summing to 39 s.", "BoltzTraP2, band interpolation and Boltzmann transport (8 atoms, 10 bands, 284 irreducible k-points): 8 s on 4 vCPUs (Intel Xeon).", "BoltzTraP2, band interpolation and search for valleys (8 atoms, 10 bands, 284 irreducible k-points): 4 s on 4 vCPUs (Intel Xeon).", "Together these used 11 vCPU-minutes."]}}